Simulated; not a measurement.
{"formula": "YAgAl4Ge2", "space_group": "R-3m", "property": "optical response and colour of a metal", "method": {"name": "r²SCAN", "program": "dft", "known_error": "In our tests on 21 metals, its reflectance near 633 nm missed the measured one by 4 percentage points in the median, but by 19 to 28 in copper, TiN and AuAl₂, and in an earlier test by 38 in VN."}, "notes": ["The spectrum is that of independent particles, without local fields or spin–orbit coupling. The free electrons' damping isn't calculated, but taken as 0.1 eV. The transitions between bands are smeared by 0.1 eV, and their lifetimes, which would smooth peaks and dips, are left out.", "A reflectance is a flat surface's at normal incidence, and the colour is that of its mirror reflection in daylight. They and ε are means over polarisations. The film is free-standing and has that mean ε, and the sunlight is AM1.5G. The sphere is far smaller than the wavelength, and a value for a range is a mean over photon energy.", "The lowest plasmon is taken as the first energy at which ε₁ rises through zero with an ε₂ under 2, or under 5 if that zero is sharp. The strongest peak of energy loss can lie far higher. Over 8 eV ε₁ often grazes zero, so the plasmon can be many eV wide, and another zero could have counted. Its energy hasn't been tested against measurement."], "values": {"unscreened_plasma_energy_of_free_electrons_eV": 3.98, "least_unscreened_plasma_energy_over_polarisations_eV": 2.01, "polarisation_of_plasmon_and_onset": "across c", "lowest_plasmon_eV": 15.07, "interband_onset_eV": null, "reflectance_percent": {"450 nm": 52, "550 nm": 54, "633 nm": 49, "650 nm": 49}, "permittivity_at_633_nm": {"ε1": 14, "ε2": 22}, "interband_ε2": {"0.5 eV": 24, "0.75 eV": 14, "1 eV": 13, "1.25 eV": 13, "1.5 eV": 15, "2 eV": 22, "3 eV": 18, "5 eV": 7.9}, "colour_CIELAB": {"L*": 78, "a*": -4, "b*": 0, "C*": 4}, "sunlight_absorbed_by_an_opaque_piece_percent": 49, "daylight_through_a_10_nm_film_percent": 17, "width_of_hyperbolic_range_eV": 0.23, "absorption_of_a_small_sphere_in_water_um2_per_um3": {"400 to 700 nm": 10, "700 to 1350 nm": 5.4}, "mean_interband_ε2_from_800_to_2500_nm": 15}, "structure": {"cell": {"a": 4.21, "c": 31.04}, "sites": [["Y", "3a", 0, 0, 0], ["Ag", "3b", 0, 0, 0.5], ["Al", "6c", 0, 0, 0.1928], ["Al", "6c", 0, 0, 0.4166], ["Ge", "6c", 0, 0, 0.2776]], "relaxed_in": "r²SCAN", "starting_structure": "a guess, made by putting other elements into another crystal's structure, and relaxing or resizing it with learned potentials"}, "ground_state": {"method": "r²SCAN", "program": "dft", "energy_above_hull_meV_per_atom": 0, "magnetic_order": "none"}, "notes_on_the_results": {"notes": ["The free electrons' plasma energy is 3.98 eV (4.7 across c and 2.0 along c). The plasmon is given for light polarised across c, where the crystal conducts best. That polarisation's ε₁ first rises through zero at 1.06 eV, but with an ε₂ of 13 that is too damped to count as a plasmon. The lowest zero that is sharp, or has little loss, is the plasmon at 15.07 eV.", "Up to 8 eV, the mean ε₂ of the transitions between bands has local peaks of 24 at 0.5 eV, 27 at 2.3 eV and 24 at 3.8 eV. For light polarised across c, the ε₂ of the transitions between bands is already over 1 at 0.3 eV, the lowest energy that is looked at, so no onset is given. A clear window, in which it stays under 1 just above the plasmon, is looked for only where the plasmon lies under 5 eV.", "At 633 nm, depending on the polarisation, it reflects 46% across c and 55% along c, a contrast of 9 points.", "Between 0.5 and 5 eV, a small sphere of it in water absorbs with its most prominent peak at 1.00 eV, where its cross-section for each volume is 6.2 μm² per μm³ and ε is −2.5 + 13i for the polarisation that absorbs most. By 5 eV that cross-section has risen further, to 48. The sphere's plasmon needs ε₁ near −3.5 and a small ε₂.", "From 0.38 eV to 0.61 eV the crystal is hyperbolic: ε₁ is negative for one polarisation and positive for another, and in both larger in size than ε₂. The loss matters least at 0.44 eV, where ε is −76 + 51i across c and 22 + 18i along c. Its lower end is set by the positive ε₁, and just beyond it ε is 15 + 16i along c. Its upper end is set by the positive ε₁, and just beyond it ε is 21 + 21i along c."]}, "run_times": {"this_property": ["r²SCAN single point with independent-particle optics (8 atoms, 432 k-points, 88 bands, k·p interpolation between the k-points): 36 s on 4 vCPUs (AMD EPYC)."]}}